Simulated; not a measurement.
{"material": "amorphous La₀.₇Y₀.₃O₁.₂₉N₀.₁₄ on 4H-SiC", "family": "amorphous insulators on GaN and silicon carbide", "design": {"channel": "4H-SiC", "host": "La", "guest": "Y", "share": 0.3, "nitrogen": 0.1}, "what": "one periodic stack of partly crystallised La₀.₇Y₀.₃O₁.₂₉N₀.₁₄ and 4H-SiC(0001), with two interfaces", "formula": "La25Y11C120H24N6O57Si120", "method": "Quenched from the melt with the learned potential PET-MAD, and partly relaxed in r²SCAN with the channel's inner planes held. The barriers use this stack's line-up, HSE06 edges for the channel, and dielectric-dependent PBE0 edges for the vibrating glass. The channel is two mirrored halves, whose backs are capped with hydrogen and face each other across a gap.", "check_against_measurements": {"summary": "Barriers for holes were compared with 18 photoemission values from three groups, mostly of simple oxides on GaN. A change of insulator within one group's values was 0.63 eV off, against 1.03 eV for predicting no change, but among the metal oxides alone it was hardly better than predicting no change. Barriers for electrons failed the same check (1.6 eV off, no better than no change), and oxynitrides, the interface's own dipole and the other properties are unchecked.", "properties": {"barrier for holes": {"bar": "missed, with an error in a change of 0.63 eV, where 0.5 was allowed and predicting no change gives 1.03", "least_change_taken_as_resolved": "0.65 eV"}}, "failed": {"barrier for electrons": "an error in a change of 1.63 eV, against a bar of 0.50 and 1.60 for predicting no change"}}, "known_limit": "Against 12 measured cases on GaN and SiC, ten of this method's conduction edges were within about 0.8 eV, as often high as low. MgO's was about 3 eV too low, and that of an oxide of Al and Ti 1.5 eV too high. So a change in the barrier for electrons between insulators was no better than predicting none.", "caveats": ["By our own rule, a cell is partly crystallised if its cations' strongest Bragg peak is over half a perfect crystal's. Glassy ones have 0.15 to 0.4 of it, and some lie between.", "The hybrid's gaps of these glasses can miss those of real films by about 2 eV either way. Silica's is 9.9 eV against a measured 8.9 (Afanas'ev and Stesmans, 2000), and MgO's barriers on GaN are 2.3 eV for holes and 0.1 for electrons, against a measured 1.2 and 2.8 (Supardan and colleagues, 2019)."], "caution": "Some of these results are doubtful; see the notes after them.", "quench_ps": 13.8, "partly_crystallised": true, "strongest_bragg_peak_of_the_cations": 0.657, "barriers_ev": {"electrons": 0.471, "holes": 0.035}, "r2scan_gap_at_one_k_point_ev": 0.668, "largest_force_left_ev_angstrom": 0.12, "structure_from_learned_potential": {"lattice_angstrom": [[9.228, 5.328, 0.0], [-9.228, 5.328, 0.0], [0.0, 0.0, 45.997]], "sites_fractional": [["Si", 0.9963, 0.4959, 0.5978], ["Si", 0.1678, 0.8313, 0.5975], ["Si", 0.0005, 0.001, 0.5968], ["Si", 0.1683, 0.3329, 0.597], ["Si", 0.3354, 0.6667, 0.5968], ["Si", 0.3331, 0.1697, 0.5968], ["Si", 0.5074, 0.5063, 0.5961], ["Si", 0.666, 0.8383, 0.5953], ["Si", 0.4985, 0.9992, 0.5907], ["Si", 0.6606, 0.3278, 0.5963], ["Si", 0.8348, 0.6639, 0.5977], ["Si", 0.8319, 0.167, 0.5966], ["C", 0.1653, 0.6641, 0.5834], ["C", 0.3307, 0.0007, 0.5823], ["C", 0.1663, 0.1664, 0.5824], ["C", 0.3354, 0.5002, 0.5829], ["C", 0.4982, 0.8317, 0.5809], ["C", 0.4991, 0.3344, 0.5823], ["C", 0.6721, 0.6724, 0.5824], ["C", 0.8349, 0.0026, 0.5824], ["C", 0.6674, 0.1666, 0.5813], ["C", 0.8305, 0.4962, 0.5831], ["C", 0.0011, 0.8326, 0.5836], ["C", 0.0002, 0.3326, 0.5831], ["Si", 0.1659, 0.6658, 0.5419], ["Si", 0.3324, 0.0, 0.5409], ["Si", 0.1665, 0.1667, 0.5414], ["Si", 0.3334, 0.4998, 0.5416], ["Si", 0.4995, 0.8327, 0.5403], ["Si", 0.4997, 0.3337, 0.5413], ["Si", 0.668, 0.6678, 0.5414], ["Si", 0.8341, 0.0007, 0.5413], ["Si", 0.6671, 0.1669, 0.5405], ["Si", 0.8328, 0.4995, 0.5417], ["Si", 1.0, 0.833, 0.5419], ["Si", 0.0001, 0.3333, 0.5417], ["C", 0.1667, 0.5, 0.5275], ["C", 0.3333, 0.8333, 0.5275], ["C", 0.1667, 1.0, 0.5275], ["C", 0.3333, 0.3333, 0.5275], ["C", 0.5, 0.6667, 0.5275], ["C", 0.5, 0.1667, 0.5275], ["C", 0.6667, 0.5, 0.5275], ["C", 0.8333, 0.8333, 0.5275], ["C", 0.6667, 1.0, 0.5275], ["C", 0.8333, 0.3333, 0.5275], ["C", 0.0, 0.6667, 0.5275], ["C", 0.0, 0.1667, 0.5275], ["Si", 0.1667, 0.5, 0.4863], ["Si", 0.3333, 0.8333, 0.4863], ["Si", 0.1667, 1.0, 0.4863], ["Si", 0.3333, 0.3333, 0.4863], ["Si", 0.5, 0.6667, 0.4863], ["Si", 0.5, 0.1667, 0.4863], ["Si", 0.6667, 0.5, 0.4863], ["Si", 0.8333, 0.8333, 0.4863], ["Si", 0.6667, 1.0, 0.4863], ["Si", 0.8333, 0.3333, 0.4863], ["Si", 0.0, 0.6667, 0.4863], ["Si", 0.0, 0.1667, 0.4863], ["C", 0.1667, 0.6667, 0.4726], ["C", 0.3333, 0.0, 0.4726], ["C", 0.1667, 0.1667, 0.4726], ["C", 0.3333, 0.5, 0.4726], ["C", 0.5, 0.8333, 0.4726], ["C", 0.5, 0.3333, 0.4726], ["C", 0.6667, 0.6667, 0.4726], ["C", 0.8333, 0.0, 0.4726], ["C", 0.6667, 0.1667, 0.4726], ["C", 0.8333, 0.5, 0.4726], ["C", 0.0, 0.8333, 0.4726], ["C", 0.0, 0.3333, 0.4726], ["Si", 0.1667, 0.6667, 0.4316], ["Si", 0.3333, 0.0, 0.4316], ["Si", 0.1667, 0.1667, 0.4316], ["Si", 0.3333, 0.5, 0.4316], ["Si", 0.5, 0.8333, 0.4316], ["Si", 0.5, 0.3333, 0.4316], ["Si", 0.6667, 0.6667, 0.4316], ["Si", 0.8333, 0.0, 0.4316], ["Si", 0.6667, 0.1667, 0.4316], ["Si", 0.8333, 0.5, 0.4316], ["Si", 0.0, 0.8333, 0.4316], ["Si", 0.0, 0.3333, 0.4316], ["C", 1.0, 0.5, 0.418], ["C", 0.1667, 0.8333, 0.418], ["C", 0.0, 0.0, 0.418], ["C", 0.1667, 0.3333, 0.418], ["C", 0.3333, 0.6667, 0.418], ["C", 0.3333, 0.1667, 0.418], ["C", 0.5, 0.5, 0.418], ["C", 0.6667, 0.8333, 0.418], ["C", 0.5, 1.0, 0.418], ["C", 0.6667, 0.3333, 0.418], ["C", 0.8333, 0.6667, 0.418], ["C", 0.8333, 0.1667, 0.418], ["Si", 1.0, 0.5, 0.3768], ["Si", 0.1667, 0.8333, 0.3768], ["Si", 0.0, 0.0, 0.3768], ["Si", 0.1667, 0.3333, 0.3768], ["Si", 0.3333, 0.6667, 0.3768], ["Si", 0.3333, 0.1667, 0.3768], ["Si", 0.5, 0.5, 0.3768], ["Si", 0.6667, 0.8333, 0.3768], ["Si", 0.5, 1.0, 0.3768], ["Si", 0.6667, 0.3333, 0.3768], ["Si", 0.8333, 0.6667, 0.3768], ["Si", 0.8333, 0.1667, 0.3768], ["C", 0.1667, 0.6667, 0.3631], ["C", 0.3333, 0.0, 0.3631], ["C", 0.1667, 0.1667, 0.3631], ["C", 0.3333, 0.5, 0.3631], ["C", 0.5, 0.8333, 0.3631], ["C", 0.5, 0.3333, 0.3631], ["C", 0.6667, 0.6667, 0.3631], ["C", 0.8333, 0.0, 0.3631], ["C", 0.6667, 0.1667, 0.3631], ["C", 0.8333, 0.5, 0.3631], ["C", 0.0, 0.8333, 0.3631], ["C", 0.0, 0.3333, 0.3631], ["H", 0.1667, 0.6667, 0.3399], ["H", 0.3333, 0.0, 0.3399], ["H", 0.1667, 0.1667, 0.3399], ["H", 0.3333, 0.5, 0.3399], ["H", 0.5, 0.8333, 0.3399], ["H", 0.5, 0.3333, 0.3399], ["H", 0.6667, 0.6667, 0.3399], ["H", 0.8333, 0.0, 0.3399], ["H", 0.6667, 0.1667, 0.3399], ["H", 0.8333, 0.5, 0.3399], ["H", 0.0, 0.8333, 0.3399], ["H", 0.0, 0.3333, 0.3399], ["Si", 0.9998, 0.5023, 0.9959], ["Si", 0.1642, 0.835, 0.9983], ["Si", 0.9931, 0.9963, 0.9994], ["Si", 0.1634, 0.3353, 0.9977], ["Si", 0.3325, 0.6726, 0.0008], ["Si", 0.3327, 0.1699, 0.0032], ["Si", 0.495, 0.4997, 0.9993], ["Si", 0.6641, 0.8337, 1.0], ["Si", 0.5001, 0.0018, 0.0064], ["Si", 0.6631, 0.3311, 0.9991], ["Si", 0.8277, 0.6636, 0.9985], ["Si", 0.8292, 0.1641, 0.9989], ["C", 0.1645, 0.6696, 0.0132], ["C", 0.331, 0.0013, 0.014], ["C", 0.1626, 0.1668, 0.0128], ["C", 0.3292, 0.5011, 0.0132], ["C", 0.4998, 0.8347, 0.0155], ["C", 0.4988, 0.3352, 0.0143], ["C", 0.6626, 0.6659, 0.0135], ["C", 0.8303, 0.9995, 0.014], ["C", 0.6669, 0.1687, 0.0147], ["C", 0.8309, 0.4985, 0.0125], ["C", 0.9967, 0.8318, 0.013], ["C", 0.9972, 0.3329, 0.0123], ["Si", 0.1652, 0.6665, 0.054], ["Si", 0.3326, 0.9999, 0.0555], ["Si", 0.1658, 0.167, 0.0545], ["Si", 0.332, 0.4999, 0.0542], ["Si", 0.5003, 0.8333, 0.0559], ["Si", 0.5003, 0.3343, 0.055], ["Si", 0.6663, 0.6665, 0.0543], ["Si", 0.8331, 0.9999, 0.0546], ["Si", 0.6677, 0.1677, 0.0554], ["Si", 0.8335, 0.5, 0.0536], ["Si", 0.9989, 0.8322, 0.0541], ["Si", 0.9998, 0.3337, 0.0535], ["C", 0.1667, 0.5, 0.0683], ["C", 0.3333, 0.8333, 0.0683], ["C", 0.1667, 1.0, 0.0683], ["C", 0.3333, 0.3333, 0.0683], ["C", 0.5, 0.6667, 0.0683], ["C", 0.5, 0.1667, 0.0683], ["C", 0.6667, 0.5, 0.0683], ["C", 0.8333, 0.8333, 0.0683], ["C", 0.6667, 1.0, 0.0683], ["C", 0.8333, 0.3333, 0.0683], ["C", 0.0, 0.6667, 0.0683], ["C", 0.0, 0.1667, 0.0683], ["Si", 0.1667, 0.5, 0.1095], ["Si", 0.3333, 0.8333, 0.1095], ["Si", 0.1667, 1.0, 0.1095], ["Si", 0.3333, 0.3333, 0.1095], ["Si", 0.5, 0.6667, 0.1095], ["Si", 0.5, 0.1667, 0.1095], ["Si", 0.6667, 0.5, 0.1095], ["Si", 0.8333, 0.8333, 0.1095], ["Si", 0.6667, 1.0, 0.1095], ["Si", 0.8333, 0.3333, 0.1095], ["Si", 0.0, 0.6667, 0.1095], ["Si", 0.0, 0.1667, 0.1095], ["C", 0.1667, 0.6667, 0.1232], ["C", 0.3333, 0.0, 0.1232], ["C", 0.1667, 0.1667, 0.1232], ["C", 0.3333, 0.5, 0.1232], ["C", 0.5, 0.8333, 0.1232], ["C", 0.5, 0.3333, 0.1232], ["C", 0.6667, 0.6667, 0.1232], ["C", 0.8333, 0.0, 0.1232], ["C", 0.6667, 0.1667, 0.1232], ["C", 0.8333, 0.5, 0.1232], ["C", 0.0, 0.8333, 0.1232], ["C", 0.0, 0.3333, 0.1232], ["Si", 0.1667, 0.6667, 0.1642], ["Si", 0.3333, 0.0, 0.1642], ["Si", 0.1667, 0.1667, 0.1642], ["Si", 0.3333, 0.5, 0.1642], ["Si", 0.5, 0.8333, 0.1642], ["Si", 0.5, 0.3333, 0.1642], ["Si", 0.6667, 0.6667, 0.1642], ["Si", 0.8333, 0.0, 0.1642], ["Si", 0.6667, 0.1667, 0.1642], ["Si", 0.8333, 0.5, 0.1642], ["Si", 0.0, 0.8333, 0.1642], ["Si", 0.0, 0.3333, 0.1642], ["C", 1.0, 0.5, 0.1778], ["C", 0.1667, 0.8333, 0.1778], ["C", 0.0, 0.0, 0.1778], ["C", 0.1667, 0.3333, 0.1778], ["C", 0.3333, 0.6667, 0.1778], ["C", 0.3333, 0.1667, 0.1778], ["C", 0.5, 0.5, 0.1778], ["C", 0.6667, 0.8333, 0.1778], ["C", 0.5, 1.0, 0.1778], ["C", 0.6667, 0.3333, 0.1778], ["C", 0.8333, 0.6667, 0.1778], ["C", 0.8333, 0.1667, 0.1778], ["Si", 1.0, 0.5, 0.219], ["Si", 0.1667, 0.8333, 0.219], ["Si", 0.0, 0.0, 0.219], ["Si", 0.1667, 0.3333, 0.219], ["Si", 0.3333, 0.6667, 0.219], ["Si", 0.3333, 0.1667, 0.219], ["Si", 0.5, 0.5, 0.219], ["Si", 0.6667, 0.8333, 0.219], ["Si", 0.5, 1.0, 0.219], ["Si", 0.6667, 0.3333, 0.219], ["Si", 0.8333, 0.6667, 0.219], ["Si", 0.8333, 0.1667, 0.219], ["C", 0.1667, 0.6667, 0.2327], ["C", 0.3333, 0.0, 0.2327], ["C", 0.1667, 0.1667, 0.2327], ["C", 0.3333, 0.5, 0.2327], ["C", 0.5, 0.8333, 0.2327], ["C", 0.5, 0.3333, 0.2327], ["C", 0.6667, 0.6667, 0.2327], ["C", 0.8333, 0.0, 0.2327], ["C", 0.6667, 0.1667, 0.2327], ["C", 0.8333, 0.5, 0.2327], ["C", 0.0, 0.8333, 0.2327], ["C", 0.0, 0.3333, 0.2327], ["H", 0.1667, 0.6667, 0.2559], ["H", 0.3333, 0.0, 0.2559], ["H", 0.1667, 0.1667, 0.2559], ["H", 0.3333, 0.5, 0.2559], ["H", 0.5, 0.8333, 0.2559], ["H", 0.5, 0.3333, 0.2559], ["H", 0.6667, 0.6667, 0.2559], ["H", 0.8333, 0.0, 0.2559], ["H", 0.6667, 0.1667, 0.2559], ["H", 0.8333, 0.5, 0.2559], ["H", 0.0, 0.8333, 0.2559], ["H", 0.0, 0.3333, 0.2559], ["Y", 0.0347, 0.9179, 0.8596], ["O", 0.4513, 0.1866, 0.812], ["N", 0.0784, 0.7376, 0.853], ["La", 0.5958, 0.6256, 0.8619], ["La", 0.9831, 0.1926, 0.6667], ["La", 0.5549, 0.0044, 0.657], ["Y", 0.7608, 0.1445, 0.7293], ["O", 0.1808, 0.837, 0.6332], ["O", 0.7546, 0.2527, 0.8983], ["O", 0.1636, 0.337, 0.8055], ["O", 0.7198, 0.8403, 0.7464], ["N", 0.8232, 0.6473, 0.7675], ["O", 0.6762, 0.9294, 0.9074], ["O", 0.8798, 0.4775, 0.8165], ["O", 0.3843, 0.609, 0.7447], ["O", 0.9854, 0.9947, 0.9644], ["La", 0.7813, 0.4155, 0.6687], ["La", 0.2338, 0.1604, 0.7957], ["O", 0.8059, 0.1514, 0.9642], ["O", 0.358, 0.703, 0.9664], ["O", 0.5163, 0.9746, 0.7461], ["La", 0.187, 0.1284, 0.933], ["O", 0.3321, 0.7917, 0.913], ["La", 0.9762, 0.9396, 0.7356], ["O", 0.0561, 0.9129, 0.908], ["La", 0.8856, 0.4799, 0.8682], ["Y", 0.5314, 0.8064, 0.7166], ["O", 0.027, 0.9329, 0.8077], ["La", 0.1816, 0.6387, 0.6664], ["O", 0.8199, 0.166, 0.6323], ["Y", 0.6043, 0.5788, 0.7398], ["O", 0.8356, 0.5984, 0.9073], ["O", 0.5593, 0.6078, 0.9112], ["O", 0.3534, 0.5754, 0.8534], ["La", 0.5338, 0.0298, 0.7963], ["Y", 0.1767, 0.0012, 0.6617], ["O", 0.9225, 0.3475, 0.706], ["O", 0.3283, 0.1681, 0.6322], ["La", 0.2426, 0.7973, 0.7379], ["O", 0.6419, 0.2986, 0.6312], ["O", 0.3188, 0.789, 0.8045], ["La", 0.4577, 0.1952, 0.8654], ["O", 0.5652, 0.6387, 0.6945], ["Y", 0.0707, 0.6934, 0.9279], ["La", 0.6522, 0.4281, 0.7987], ["La", 0.7526, 0.0714, 0.8655], ["O", 0.9844, 0.9634, 0.6881], ["O", 0.0515, 0.2059, 0.9051], ["La", 0.8083, 0.8245, 0.9278], ["O", 0.6542, 0.8395, 0.965], ["O", 0.8372, 0.6558, 0.6333], ["O", 0.6417, 0.3098, 0.9646], ["O", 0.3499, 0.6796, 0.6317], ["La", 0.3817, 0.4044, 0.6672], ["O", 0.9871, 0.4869, 0.6334], ["O", 0.7188, 0.981, 0.6896], ["O", 0.4525, 0.3627, 0.7605], ["O", 0.1666, 0.3322, 0.9621], ["Y", 0.9401, 0.3112, 0.9302], ["O", 0.3023, 0.182, 0.6929], ["Y", 0.8809, 0.5045, 0.7388], ["N", 0.0832, 0.5318, 0.7648], ["La", 0.5386, 0.9538, 0.9388], ["La", 0.7809, 0.8503, 0.7979], ["O", 0.5311, 0.5229, 0.6309], ["O", 0.985, 0.1685, 0.7459], ["Y", 0.1375, 0.4021, 0.7334], ["La", 0.7584, 0.7795, 0.6629], ["O", 0.5774, 0.6283, 0.8081], ["O", 0.5126, 0.0087, 0.8537], ["O", 0.9391, 0.2943, 0.8466], ["La", 0.3315, 0.5519, 0.9308], ["La", 0.0505, 0.7111, 0.8011], ["O", 0.6583, 0.8577, 0.6303], ["O", 0.2182, 0.1467, 0.8515], ["O", 0.6301, 0.4298, 0.853], ["O", 0.0929, 0.5055, 0.8993], ["O", 0.2151, 0.9949, 0.7533], ["Y", 0.9259, 0.3119, 0.7971], ["O", 0.0006, 0.0044, 0.6326], ["O", 0.1965, 0.4285, 0.6881], ["O", 0.8141, 0.6606, 0.9635], ["La", 0.155, 0.3357, 0.8617], ["O", 0.1787, 0.8586, 0.9636], ["N", 0.0123, 0.5113, 0.9597], ["Y", 0.628, 0.4515, 0.9319], ["O", 0.7569, 0.0583, 0.8094], ["O", 0.0423, 0.6842, 0.7076], ["La", 0.3368, 0.5823, 0.795], ["O", 0.1691, 0.3275, 0.6325], ["O", 0.4213, 0.272, 0.9106], ["La", 0.4693, 0.1972, 0.7268], ["O", 0.6271, 0.1866, 0.6921], ["N", 0.7318, 0.2767, 0.7657], ["O", 0.8024, 0.857, 0.8546], ["O", 0.4846, 0.4875, 0.9644], ["La", 0.3065, 0.7685, 0.8628], ["N", 0.3687, 0.8454, 0.6916], ["O", 0.6733, 0.4548, 0.7114]]}, "structure_after_r2scan": {"lattice_angstrom": [[9.228, 5.328, 0.0], [-9.228, 5.328, 0.0], [0.0, 0.0, 45.997]], "sites_fractional": [["Si", 0.9985, 0.4961, 0.5976], ["Si", 0.1684, 0.8296, 0.5974], ["Si", 0.0032, 0.0008, 0.5965], ["Si", 0.1703, 0.3334, 0.5969], ["Si", 0.3352, 0.6666, 0.5965], ["Si", 0.335, 0.1716, 0.5963], ["Si", 0.5072, 0.506, 0.5956], ["Si", 0.6698, 0.8373, 0.5952], ["Si", 0.5001, 0.9999, 0.5861], ["Si", 0.6616, 0.3295, 0.5962], ["Si", 0.836, 0.6632, 0.5972], ["Si", 0.8361, 0.1669, 0.5967], ["C", 0.1663, 0.6642, 0.5831], ["C", 0.3327, 0.0007, 0.5825], ["C", 0.168, 0.1668, 0.5821], ["C", 0.3362, 0.5011, 0.5826], ["C", 0.5006, 0.8328, 0.5811], ["C", 0.5005, 0.3348, 0.5819], ["C", 0.6727, 0.6716, 0.5821], ["C", 0.837, 0.0023, 0.5823], ["C", 0.6691, 0.1666, 0.5817], ["C", 0.832, 0.4956, 0.5829], ["C", 0.003, 0.8325, 0.5833], ["C", 0.0019, 0.3328, 0.583], ["Si", 0.1654, 0.6652, 0.5418], ["Si", 0.3319, 1.0, 0.5404], ["Si", 0.1668, 0.1672, 0.5415], ["Si", 0.333, 0.4996, 0.5417], ["Si", 0.5, 0.8322, 0.5399], ["Si", 0.4998, 0.3342, 0.5413], ["Si", 0.6686, 0.6678, 0.5414], ["Si", 0.835, 0.0007, 0.5414], ["Si", 0.6682, 0.1675, 0.5401], ["Si", 0.8329, 0.4995, 0.5418], ["Si", 0.0001, 0.8326, 0.542], ["Si", 0.0007, 0.3331, 0.5418], ["C", 0.1667, 0.5, 0.5275], ["C", 0.3333, 0.8333, 0.5275], ["C", 0.1667, 1.0, 0.5275], ["C", 0.3333, 0.3333, 0.5275], ["C", 0.5, 0.6667, 0.5275], ["C", 0.5, 0.1667, 0.5275], ["C", 0.6667, 0.5, 0.5275], ["C", 0.8333, 0.8333, 0.5275], ["C", 0.6667, 1.0, 0.5275], ["C", 0.8333, 0.3333, 0.5275], ["C", 0.0, 0.6667, 0.5275], ["C", 0.0, 0.1667, 0.5275], ["Si", 0.1667, 0.5, 0.4863], ["Si", 0.3333, 0.8333, 0.4863], ["Si", 0.1667, 1.0, 0.4863], ["Si", 0.3333, 0.3333, 0.4863], ["Si", 0.5, 0.6667, 0.4863], ["Si", 0.5, 0.1667, 0.4863], ["Si", 0.6667, 0.5, 0.4863], ["Si", 0.8333, 0.8333, 0.4863], ["Si", 0.6667, 1.0, 0.4863], ["Si", 0.8333, 0.3333, 0.4863], ["Si", 0.0, 0.6667, 0.4863], ["Si", 0.0, 0.1667, 0.4863], ["C", 0.1667, 0.6667, 0.4726], ["C", 0.3333, 0.0, 0.4726], ["C", 0.1667, 0.1667, 0.4726], ["C", 0.3333, 0.5, 0.4726], ["C", 0.5, 0.8333, 0.4726], ["C", 0.5, 0.3333, 0.4726], ["C", 0.6667, 0.6667, 0.4726], ["C", 0.8333, 0.0, 0.4726], ["C", 0.6667, 0.1667, 0.4726], ["C", 0.8333, 0.5, 0.4726], ["C", 0.0, 0.8333, 0.4726], ["C", 0.0, 0.3333, 0.4726], ["Si", 0.1667, 0.6667, 0.4316], ["Si", 0.3333, 0.0, 0.4316], ["Si", 0.1667, 0.1667, 0.4316], ["Si", 0.3333, 0.5, 0.4316], ["Si", 0.5, 0.8333, 0.4316], ["Si", 0.5, 0.3333, 0.4316], ["Si", 0.6667, 0.6667, 0.4316], ["Si", 0.8333, 0.0, 0.4316], ["Si", 0.6667, 0.1667, 0.4316], ["Si", 0.8333, 0.5, 0.4316], ["Si", 0.0, 0.8333, 0.4316], ["Si", 0.0, 0.3333, 0.4316], ["C", 1.0, 0.5, 0.418], ["C", 0.1667, 0.8333, 0.418], ["C", 0.0, 0.0, 0.418], ["C", 0.1667, 0.3333, 0.418], ["C", 0.3333, 0.6667, 0.418], ["C", 0.3333, 0.1667, 0.418], ["C", 0.5, 0.5, 0.418], ["C", 0.6667, 0.8333, 0.418], ["C", 0.5, 1.0, 0.418], ["C", 0.6667, 0.3333, 0.418], ["C", 0.8333, 0.6667, 0.418], ["C", 0.8333, 0.1667, 0.418], ["Si", 1.0, 0.5, 0.3768], ["Si", 0.1667, 0.8333, 0.3768], ["Si", 0.0, 0.0, 0.3768], ["Si", 0.1667, 0.3333, 0.3768], ["Si", 0.3333, 0.6667, 0.3768], ["Si", 0.3333, 0.1667, 0.3768], ["Si", 0.5, 0.5, 0.3768], ["Si", 0.6667, 0.8333, 0.3768], ["Si", 0.5, 1.0, 0.3768], ["Si", 0.6667, 0.3333, 0.3768], ["Si", 0.8333, 0.6667, 0.3768], ["Si", 0.8333, 0.1667, 0.3768], ["C", 0.1667, 0.6667, 0.3631], ["C", 0.3333, 0.0, 0.3631], ["C", 0.1667, 0.1667, 0.3631], ["C", 0.3333, 0.5, 0.3631], ["C", 0.5, 0.8333, 0.3631], ["C", 0.5, 0.3333, 0.3631], ["C", 0.6667, 0.6667, 0.3631], ["C", 0.8333, 0.0, 0.3631], ["C", 0.6667, 0.1667, 0.3631], ["C", 0.8333, 0.5, 0.3631], ["C", 0.0, 0.8333, 0.3631], ["C", 0.0, 0.3333, 0.3631], ["H", 0.1667, 0.6667, 0.3399], ["H", 0.3333, 0.0, 0.3399], ["H", 0.1667, 0.1667, 0.3399], ["H", 0.3333, 0.5, 0.3399], ["H", 0.5, 0.8333, 0.3399], ["H", 0.5, 0.3333, 0.3399], ["H", 0.6667, 0.6667, 0.3399], ["H", 0.8333, 0.0, 0.3399], ["H", 0.6667, 0.1667, 0.3399], ["H", 0.8333, 0.5, 0.3399], ["H", 0.0, 0.8333, 0.3399], ["H", 0.0, 0.3333, 0.3399], ["Si", 0.9987, 0.5023, 0.9955], ["Si", 0.1625, 0.8328, 0.9985], ["Si", 0.9937, 0.9944, 0.9988], ["Si", 0.1659, 0.3375, 0.9973], ["Si", 0.3284, 0.6694, 0.0003], ["Si", 0.3341, 0.1701, 0.0084], ["Si", 0.4965, 0.5002, 0.999], ["Si", 0.6652, 0.834, 0.9986], ["Si", 0.5006, 0.9998, 0.0092], ["Si", 0.6629, 0.3279, 0.9991], ["Si", 0.8261, 0.6614, 0.9987], ["Si", 0.8338, 0.1645, 0.9987], ["C", 0.1632, 0.6685, 0.0133], ["C", 0.3319, 0.0003, 0.0142], ["C", 0.1641, 0.1663, 0.0121], ["C", 0.3308, 0.501, 0.0129], ["C", 0.4989, 0.8329, 0.0145], ["C", 0.5004, 0.3354, 0.0143], ["C", 0.6625, 0.6663, 0.0131], ["C", 0.8316, 0.9989, 0.0134], ["C", 0.6677, 0.166, 0.0143], ["C", 0.8292, 0.4963, 0.0124], ["C", 0.9961, 0.8305, 0.0129], ["C", 0.999, 0.3334, 0.012], ["Si", 0.1641, 0.6656, 0.0539], ["Si", 0.3321, 0.999, 0.0565], ["Si", 0.1655, 0.1671, 0.0549], ["Si", 0.332, 0.5002, 0.054], ["Si", 0.5005, 0.8326, 0.0557], ["Si", 0.5011, 0.3353, 0.0555], ["Si", 0.6662, 0.667, 0.054], ["Si", 0.8332, 0.9991, 0.0541], ["Si", 0.6686, 0.1674, 0.0556], ["Si", 0.8332, 0.4995, 0.0535], ["Si", 0.9979, 0.8311, 0.0539], ["Si", 0.0005, 0.3342, 0.0533], ["C", 0.1667, 0.5, 0.0683], ["C", 0.3333, 0.8333, 0.0683], ["C", 0.1667, 1.0, 0.0683], ["C", 0.3333, 0.3333, 0.0683], ["C", 0.5, 0.6667, 0.0683], ["C", 0.5, 0.1667, 0.0683], ["C", 0.6667, 0.5, 0.0683], ["C", 0.8333, 0.8333, 0.0683], ["C", 0.6667, 1.0, 0.0683], ["C", 0.8333, 0.3333, 0.0683], ["C", 0.0, 0.6667, 0.0683], ["C", 0.0, 0.1667, 0.0683], ["Si", 0.1667, 0.5, 0.1095], ["Si", 0.3333, 0.8333, 0.1095], ["Si", 0.1667, 1.0, 0.1095], ["Si", 0.3333, 0.3333, 0.1095], ["Si", 0.5, 0.6667, 0.1095], ["Si", 0.5, 0.1667, 0.1095], ["Si", 0.6667, 0.5, 0.1095], ["Si", 0.8333, 0.8333, 0.1095], ["Si", 0.6667, 1.0, 0.1095], ["Si", 0.8333, 0.3333, 0.1095], ["Si", 0.0, 0.6667, 0.1095], ["Si", 0.0, 0.1667, 0.1095], ["C", 0.1667, 0.6667, 0.1232], ["C", 0.3333, 0.0, 0.1232], ["C", 0.1667, 0.1667, 0.1232], ["C", 0.3333, 0.5, 0.1232], ["C", 0.5, 0.8333, 0.1232], ["C", 0.5, 0.3333, 0.1232], ["C", 0.6667, 0.6667, 0.1232], ["C", 0.8333, 0.0, 0.1232], ["C", 0.6667, 0.1667, 0.1232], ["C", 0.8333, 0.5, 0.1232], ["C", 0.0, 0.8333, 0.1232], ["C", 0.0, 0.3333, 0.1232], ["Si", 0.1667, 0.6667, 0.1642], ["Si", 0.3333, 0.0, 0.1642], ["Si", 0.1667, 0.1667, 0.1642], ["Si", 0.3333, 0.5, 0.1642], ["Si", 0.5, 0.8333, 0.1642], ["Si", 0.5, 0.3333, 0.1642], ["Si", 0.6667, 0.6667, 0.1642], ["Si", 0.8333, 0.0, 0.1642], ["Si", 0.6667, 0.1667, 0.1642], ["Si", 0.8333, 0.5, 0.1642], ["Si", 0.0, 0.8333, 0.1642], ["Si", 0.0, 0.3333, 0.1642], ["C", 1.0, 0.5, 0.1778], ["C", 0.1667, 0.8333, 0.1778], ["C", 0.0, 0.0, 0.1778], ["C", 0.1667, 0.3333, 0.1778], ["C", 0.3333, 0.6667, 0.1778], ["C", 0.3333, 0.1667, 0.1778], ["C", 0.5, 0.5, 0.1778], ["C", 0.6667, 0.8333, 0.1778], ["C", 0.5, 1.0, 0.1778], ["C", 0.6667, 0.3333, 0.1778], ["C", 0.8333, 0.6667, 0.1778], ["C", 0.8333, 0.1667, 0.1778], ["Si", 1.0, 0.5, 0.219], ["Si", 0.1667, 0.8333, 0.219], ["Si", 0.0, 0.0, 0.219], ["Si", 0.1667, 0.3333, 0.219], ["Si", 0.3333, 0.6667, 0.219], ["Si", 0.3333, 0.1667, 0.219], ["Si", 0.5, 0.5, 0.219], ["Si", 0.6667, 0.8333, 0.219], ["Si", 0.5, 1.0, 0.219], ["Si", 0.6667, 0.3333, 0.219], ["Si", 0.8333, 0.6667, 0.219], ["Si", 0.8333, 0.1667, 0.219], ["C", 0.1667, 0.6667, 0.2327], ["C", 0.3333, 0.0, 0.2327], ["C", 0.1667, 0.1667, 0.2327], ["C", 0.3333, 0.5, 0.2327], ["C", 0.5, 0.8333, 0.2327], ["C", 0.5, 0.3333, 0.2327], ["C", 0.6667, 0.6667, 0.2327], ["C", 0.8333, 0.0, 0.2327], ["C", 0.6667, 0.1667, 0.2327], ["C", 0.8333, 0.5, 0.2327], ["C", 0.0, 0.8333, 0.2327], ["C", 0.0, 0.3333, 0.2327], ["H", 0.1667, 0.6667, 0.2559], ["H", 0.3333, 0.0, 0.2559], ["H", 0.1667, 0.1667, 0.2559], ["H", 0.3333, 0.5, 0.2559], ["H", 0.5, 0.8333, 0.2559], ["H", 0.5, 0.3333, 0.2559], ["H", 0.6667, 0.6667, 0.2559], ["H", 0.8333, 0.0, 0.2559], ["H", 0.6667, 0.1667, 0.2559], ["H", 0.8333, 0.5, 0.2559], ["H", 0.0, 0.8333, 0.2559], ["H", 0.0, 0.3333, 0.2559], ["Y", 0.0615, 0.9184, 0.8594], ["O", 0.4773, 0.1869, 0.8116], ["N", 0.1051, 0.7371, 0.8531], ["La", 0.6268, 0.629, 0.8615], ["La", 0.9939, 0.1935, 0.6668], ["La", 0.5622, 0.9918, 0.6575], ["Y", 0.7818, 0.1375, 0.73], ["O", 0.1862, 0.837, 0.6329], ["O", 0.7689, 0.2296, 0.9025], ["O", 0.1896, 0.3379, 0.8054], ["O", 0.7438, 0.8401, 0.7457], ["N", 0.8496, 0.647, 0.7663], ["O", 0.693, 0.9198, 0.9044], ["O", 0.9058, 0.4788, 0.8163], ["O", 0.4063, 0.6036, 0.7446], ["O", 0.9941, 0.9979, 0.9638], ["La", 0.7878, 0.402, 0.6684], ["La", 0.2592, 0.16, 0.7955], ["O", 0.8183, 0.1579, 0.9637], ["O", 0.344, 0.6946, 0.966], ["O", 0.5402, 0.9718, 0.7458], ["La", 0.2054, 0.1309, 0.9322], ["O", 0.3624, 0.826, 0.9125], ["La", 0.0015, 0.9319, 0.7353], ["O", 0.0766, 0.916, 0.908], ["La", 0.9151, 0.4877, 0.8681], ["Y", 0.5515, 0.8001, 0.7168], ["O", 0.0531, 0.9304, 0.8074], ["La", 0.1895, 0.6322, 0.667], ["O", 0.8251, 0.1672, 0.6323], ["Y", 0.6282, 0.5764, 0.7396], ["O", 0.8609, 0.6009, 0.9071], ["O", 0.5882, 0.6067, 0.9113], ["O", 0.3842, 0.5788, 0.8546], ["La", 0.559, 0.0299, 0.7961], ["Y", 0.1878, 0.0016, 0.6615], ["O", 0.939, 0.3405, 0.7053], ["O", 0.331, 0.1685, 0.6316], ["La", 0.2658, 0.7927, 0.7382], ["O", 0.6418, 0.2983, 0.6308], ["O", 0.3452, 0.7868, 0.8035], ["La", 0.4828, 0.1944, 0.8651], ["O", 0.5868, 0.6337, 0.6942], ["Y", 0.1038, 0.7039, 0.928], ["La", 0.6773, 0.4275, 0.7986], ["La", 0.7848, 0.0709, 0.8639], ["O", 0.0001, 0.967, 0.6881], ["O", 0.0765, 0.2065, 0.9044], ["La", 0.8273, 0.8249, 0.9279], ["O", 0.6553, 0.8408, 0.9636], ["O", 0.8395, 0.6545, 0.6326], ["O", 0.6325, 0.2937, 0.965], ["O", 0.3539, 0.6871, 0.6311], ["La", 0.3985, 0.4012, 0.6679], ["O", 0.9941, 0.4897, 0.6331], ["O", 0.7291, 0.9743, 0.6885], ["O", 0.4748, 0.3629, 0.7611], ["O", 0.1716, 0.3341, 0.9617], ["Y", 0.9765, 0.3222, 0.9317], ["O", 0.324, 0.1772, 0.6926], ["Y", 0.9036, 0.5008, 0.7382], ["N", 0.105, 0.5272, 0.7641], ["La", 0.5958, 0.011, 0.9329], ["La", 0.8094, 0.852, 0.7971], ["O", 0.529, 0.5212, 0.6302], ["O", 0.0078, 0.1639, 0.7459], ["Y", 0.162, 0.3966, 0.734], ["La", 0.7751, 0.7838, 0.6628], ["O", 0.6062, 0.6304, 0.8081], ["O", 0.5435, 0.013, 0.8529], ["O", 0.9683, 0.3007, 0.8474], ["La", 0.3735, 0.5768, 0.9304], ["La", 0.0782, 0.7107, 0.8007], ["O", 0.663, 0.8539, 0.6301], ["O", 0.2445, 0.1477, 0.8513], ["O", 0.6579, 0.4292, 0.8534], ["O", 0.1301, 0.5166, 0.9011], ["O", 0.2423, 0.9952, 0.7537], ["Y", 0.9518, 0.3129, 0.797], ["O", 0.0055, 0.0031, 0.6323], ["O", 0.215, 0.4273, 0.6884], ["O", 0.8094, 0.6543, 0.9637], ["La", 0.1854, 0.3395, 0.8617], ["O", 0.1842, 0.8661, 0.9642], ["N", 0.0088, 0.5124, 0.9594], ["Y", 0.6515, 0.4529, 0.9323], ["O", 0.7854, 0.0604, 0.8089], ["O", 0.0628, 0.6887, 0.7079], ["La", 0.3648, 0.5809, 0.7949], ["O", 0.1738, 0.3296, 0.6323], ["O", 0.4446, 0.2633, 0.9114], ["La", 0.4906, 0.193, 0.7276], ["O", 0.6407, 0.1765, 0.6917], ["N", 0.7545, 0.2739, 0.7655], ["O", 0.8318, 0.8598, 0.8534], ["O", 0.489, 0.4807, 0.9641], ["La", 0.3373, 0.7739, 0.8635], ["N", 0.3856, 0.8337, 0.6917], ["O", 0.6915, 0.4473, 0.7116]]}, "definitions": "The barrier for holes is the channel's valence edge less the insulator's, and that for electrons is the insulator's conduction edge less the channel's. By our own rule, the glass's valence edge passes over one filled level for every 20 anions, which in oxides usually puts it 0.2 to 0.7 eV under the highest, and with nitrogen can put it further. Its conduction edge passes over up to as many empty levels that are spread over fewer than ten atoms.", "notes_on_the_results": {"caveats": ["Half or more of this design's stacks partly crystallised, so its mean barriers aren't those of a wholly amorphous insulator."]}, "run_times": ["r²SCAN and HSE06 on the channel's crystal (8 atoms): 8 s on 16 vCPUs (Intel Xeon).", "melt, quench and vibrations of the glass with PET-MAD, 6 runs (97 atoms): 717 to 2,381 s each on 4 vCPUs (AMD EPYC, Intel Xeon).", "r²SCAN relaxation of the glass in the DFT code, 6 runs (97 atoms): 294 to 892 s each on 16 vCPUs (AMD EPYC, Intel Xeon).", "levels of the glass in the DFT code, once with HSE06 and twice with dielectric-dependent PBE0, 6 runs (97 atoms): 298 to 905 s each on 16 vCPUs (AMD EPYC, Intel Xeon).", "melt and quench of the insulator on the channel with PET-MAD, 10 runs (267 atoms): 892 to 1,541 s each on 16 vCPUs (AMD EPYC, Intel Xeon).", "r²SCAN relaxation of the stack in the DFT code, 10 runs (363 atoms): 247 to 696 s each on 16 vCPUs (AMD EPYC, Intel Xeon)."]}